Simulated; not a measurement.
{"formula": "C12H12N2", "space_group": "P-1", "property": "effective masses", "method": {"name": "r²SCAN+rVV10 without spin–orbit coupling or phonons, as the bare bands' conductivity masses, averaged over each edge's carriers at 300 K", "program": "The DFT code and BoltzTraP2 26.3.1"}, "notes": ["A carrier's mass is the harmonic mean over directions.", "The distance to the next band is the least at one k-point, among the states within 0.1 eV of the edge.", "Values are capped at 50 mₑ. A heavier mass is only rough, and the interpolation's noise can make it far too light.", "Coordinates of k are in the reciprocal axes of the conventional cell.", "The remaining notes are on the crystal's structure and ground state.", "In a crystal of molecules, the gap in r²SCAN+rVV10 was typically 35 to 45% narrower than by G₀W₀ in our tests."], "values": {"electron_mass_mₑ": 3.5, "electron_masses_by_direction_mₑ": {"at 29° from the normal to the bc plane": 2.5, "at 8° from [10−1]": 2.7, "at 5° from b": 12}, "electron_density_of_states_mass_mₑ": 3.6, "effective_density_of_conduction_states_at_300_K_per_cm3": 1.7e+20, "conduction_bottom_at": "zone-boundary point k = (0.5, −0.5, 0)", "distance_to_the_next_conduction_band_eV": 0.06, "hole_mass_mₑ": 11, "hole_masses_by_direction_mₑ": {"at 7° from c": 4.4, "at 13° from [1−10]": 27, "at 12° from [110]": "over 50"}, "hole_density_of_states_mass_mₑ": 12, "effective_density_of_valence_states_at_300_K_per_cm3": 1.1e+21, "valence_top_at": "zone-boundary point k = (0.5, −0.5, 0)", "distance_to_the_next_valence_band_eV": 0.0}, "structure": {"cell": {"a": 5.789, "b": 7.872, "c": 10.412, "alpha": 95.81, "beta": 90.9, "gamma": 95.17}, "sites": [["C", "2i", 0.0181, 0.2943, 0.0911], ["C", "2i", 0.0744, 0.3437, 0.3214], ["C", "2i", 0.1439, 0.2695, 0.2003], ["C", "2i", 0.1726, 0.6091, 0.8984], ["C", "2i", 0.2231, 0.5366, 0.7765], ["C", "2i", 0.2689, 0.1002, 0.649], ["C", "2i", 0.3013, 0.7748, 0.2397], ["C", "2i", 0.3213, 0.0738, 0.7758], ["C", "2i", 0.3539, 0.7499, 0.3671], ["C", "2i", 0.376, 0.2175, 0.4392], ["C", "2i", 0.431, 0.1888, 0.5765], ["C", "2i", 0.4639, 0.863, 0.1681], ["H", "2i", 0.0707, 0.2399, -0.0027], ["H", "2i", 0.1509, 0.4021, 0.5137], ["H", "2i", 0.1009, 0.0511, 0.6059], ["H", "2i", 0.1332, 0.7246, 0.1976], ["H", "2i", 0.195, 0.0022, 0.83], ["H", "2i", 0.2743, 0.5864, 0.9819], ["H", "2i", 0.2267, 0.6826, 0.4235], ["H", "2i", 0.294, 0.1968, 0.1937], ["H", "2i", 0.3666, 0.457, 0.7633], ["H", "2i", 0.3309, 0.0935, 0.3827], ["H", "2i", 0.4236, 0.8824, 0.0687], ["H", "2i", 0.4692, 0.7223, 0.6032], ["N", "2i", 0.1044, 0.5572, 0.669], ["N", "2i", 0.1807, 0.3198, 0.4339]], "relaxed_in": "r²SCAN+rVV10", "starting_structure": "a measured one from the Crystallography Open Database"}, "ground_state": {"method": "r²SCAN+rVV10", "program": "dft", "energy_above_hull_meV_per_atom": 158, "magnetic_order": "none"}, "notes_on_the_results": {"notes": ["Holes, whose edge lies at the zone-boundary point k = (0.5, −0.5, 0): 4.36 mₑ at 7° from c, 26.9 at 13° from [1−10] and 100 at 12° from [110], with a harmonic mean of 10.9. Their density-of-states mass, with all bands and valleys, is 12.3 mₑ. At the edge's own wavevector, the next band lies 0.16 eV lower. Among the states within 0.1 eV of the edge, that vertical distance falls to zero.", "The remaining notes are on the crystal's structure and ground state.", "Its volume ends 5% smaller than in the measured structure from which it began. The calculation leaves out thermal and zero-point expansion."], "on_the_method": {"known_error": "We have no test on crystals of molecules or on bands as narrow as its electrons' and holes', whose masses depend strongly on the functional, and whose real carriers often hop as small polarons."}}, "run_times": {"this_property": ["r²SCAN+rVV10 single point with band energies, 6 runs (52 atoms, 24 k-points): from 6 s (bands at 1 k-point) to 87 s (bands at 287 k-points) on 16 vCPUs, summing to 3.4 min.", "BoltzTraP2, band interpolation and Boltzmann transport (52 atoms, 6 bands, 515 irreducible k-points): 5 s on 4 vCPUs (AMD EPYC).", "Together these used 54 vCPU-minutes."]}}